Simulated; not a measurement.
{"formula": "MnCoAl2", "space_group": "P4/mmm", "property": "orbital make-up of the electronic states", "method": {"name": "r²SCAN, with Löwdin's projections of the states", "program": "our DFT code", "known_error": "In our tests on 61 crystals, our DFT code and VASP agreed within 0.05 eV on a centre and 1 point on a share nine times in ten, but another choice of orbitals often changes a share by 10 to 60% of itself, and typically moves a centre by 0.1 eV, or by 0.3 for an early metal's d and 0.7 for a metal's p."}, "notes": ["Our DFT code projects the states on free atoms' orbitals, made orthogonal by Löwdin's method, and our own script averages over energy, so counts and shares are approximate.", "A shell's centre is the mean energy of the middle 80% of its filled states, over all its element's atoms, and its marks are the means around their 10% and 90% points. Its count includes its share of the bonds, so a formally empty shell has one too.", "Energies are from the Fermi level, and states are counted down to −12 eV, or −17 for Al 3p. A shell may have gaps between its marks, so its centre is a mean and needn't be a level. Weight in a distant band can pull a mark far out, and the centre too.", "Densities of states are of both spins, and are converged to about 5%, except beside narrow peaks and in dips. Those at the Fermi level are averaged over about 0.1 eV, so beside a steep edge they take in its tail.", "The rest of the states lies in shells that aren't named, such as most elements' outer s, or in no orbital, as between the atoms. Most metals' empty p shells aren't projected on, so their neighbours' counts and shares take in part of that weight.", "The remaining notes are on the crystal's structure and ground state.", "r²SCAN puts the magnetic metals Cr, Fe and Co too low in energy beside many of their compounds, so one that has been made can seem unstable, most of all where that element is among its competing phases.", "r²SCAN can give a metal moments that are too large, or that the real one lacks, and can choose the wrong order."], "caution": "The crystal's structure or ground state is in some doubt; see the notes after the results.", "values": {"filled_shells": {"Mn 3d": {"electrons_per_atom": 5.9, "centre_eV": -2.23, "lower_mark_eV": -4.2, "upper_mark_eV": -0.6}, "Co 3d": {"electrons_per_atom": 8.1, "centre_eV": -1.89, "lower_mark_eV": -3.9, "upper_mark_eV": -0.8}, "Al 3p": {"electrons_per_atom": 2.4, "centre_eV": -4.09, "lower_mark_eV": -7.9, "upper_mark_eV": -1.3}}, "states_at_the_fermi_level_per_eV_per_atom": 0.33, "mean_states_per_eV_per_atom_in_ranges_from_the_fermi_level": {"−1.5 to 0 eV": 0.97, "−0.3 to 0 eV": 0.42, "0 to 0.3 eV": 0.34, "0 to 1.5 eV": 0.45}, "shares_at_the_fermi_level_percent": {"Mn 3d": 41, "Co 3d": 28, "Al 3p": 22, "the rest": 10}, "states_at_the_fermi_level_per_eV_per_atom_of_its_element": {"Mn 3d": 0.54, "Co 3d": 0.36, "Al 3p": 0.14}}, "structure": {"cell": {"a": 2.801, "c": 6.32}, "sites": [["Mn", "1a", 0, 0, 0], ["Co", "1b", 0, 0, 0.5], ["Al", "2h", 0.5, 0.5, 0.2737]], "relaxed_in": "r²SCAN", "starting_structure": "a calculated one from the Materials Project"}, "ground_state": {"method": "r²SCAN", "program": "our DFT code", "energy_above_hull_meV_per_atom": 20, "magnetic_order": "ferrimagnetic"}, "notes_on_the_results": {"notes": ["Within 1.5 eV of the Fermi level the density of states, per eV and atom and averaged over about 0.1 eV, is highest (1.85) at −1.40 eV. It stays above half of that from −2.43 to −0.83 eV, which reaches beyond those 1.5 eV. Within 1.5 eV of the Fermi level it is lowest (0.31) at +0.10 eV.", "The remaining notes are on the crystal's structure and ground state.", "Learned potentials relaxed some other structures of this formula and put them higher, and DFT didn't calculate them, so one may still be lower."]}, "run_times": {"this_property": ["Our DFT code, r²SCAN single point with density of states (4 atoms, 1,014 k-points, 5,819-point k-mesh for the density of states, spin-polarised): 35 s on 4 vCPUs (AMD EPYC)."]}}